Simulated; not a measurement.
{"formula": "PrCo2Si2", "space_group": "I4/mmm", "property": "optical response and colour of a metal", "method": {"name": "r²SCAN", "program": "our DFT code", "known_error": "In our tests on 21 metals, its reflectance near 633 nm missed the measured one by 4 percentage points in the median, but by 19 to 28 in copper, TiN and AuAl₂, and in an earlier test by 38 in VN."}, "notes": ["The spectrum is that of independent particles, without local fields or spin–orbit coupling. The free electrons' damping isn't calculated, but taken as 0.1 eV. The transitions between bands are smeared by 0.1 eV, and their lifetimes, which would smooth peaks and dips, are left out.", "A reflectance is a flat surface's at normal incidence, and the colour is that of its mirror reflection in daylight. They and ε are means over polarisations. The film is free-standing and has that mean ε, and the sunlight is AM1.5G. The sphere is far smaller than the wavelength, and a value for a range is a mean over photon energy.", "These are the figures of the magnetic order that is given, and can change much with that order. The plasma energy and colour can be far off if the moments are false. Its magnetic order, with its orbitals, has less symmetry than the structure, and so adds to any difference between polarisations. Domains, or warmth, would average that part out. The 4f electrons of Pr are held in the core, so every transition from or to them is missing.", "The lowest plasmon is taken as the first energy at which ε₁ rises through zero with an ε₂ under 2, or under 5 if that zero is sharp. The strongest peak of energy loss can lie far higher. Over 8 eV ε₁ often grazes zero, so the plasmon can be many eV wide, and another zero could have counted. Its energy hasn't been tested against measurement.", "The remaining notes are on the crystal's structure and ground state.", "Pr is calculated as trivalent, with its 4f electrons held in the core, so their moment and levels are left out. Its PAW file is pslibrary's, regenerated with an added f projector that was set by agreement with VASP.", "r²SCAN can give a metal moments that are too large, or that the real one lacks, and can choose the wrong order."], "caution": "The crystal's structure or ground state is in some doubt; see the notes after the results.", "structure": {"cell": {"a": 3.993, "c": 9.862}, "sites": [["Pr", "2a", 0, 0, 0], ["Co", "4d", 0, 0.5, 0.25], ["Si", "4e", 0, 0, 0.3621]], "relaxed_in": "r²SCAN", "starting_structure": "a calculated one from the Materials Project"}, "values": {"unscreened_plasma_energy_of_free_electrons_eV": 3.8, "polarisation_of_plasmon_and_onset": "along c", "lowest_plasmon_eV": 16.48, "interband_onset_eV": null, "reflectance_percent": {"450 nm": 38, "550 nm": 41, "633 nm": 42, "650 nm": 42}, "permittivity_at_633_nm": {"ε1": 2.1, "ε2": 12}, "interband_ε2": {"0.5 eV": 46, "0.75 eV": 26, "1 eV": 21, "1.25 eV": 14, "1.5 eV": 13, "2 eV": 12, "3 eV": 10, "5 eV": 8.7}, "colour_CIELAB": {"L*": 70, "a*": 0, "b*": 3, "C*": 3}, "sunlight_absorbed_by_an_opaque_piece_percent": 49, "daylight_through_a_10_nm_film_percent": 37, "width_of_hyperbolic_range_eV": null, "absorption_of_a_small_sphere_in_water_um2_per_um3": {"400 to 700 nm": 17, "700 to 1350 nm": 9.1}, "mean_interband_ε2_from_800_to_2500_nm": 22}, "ground_state": {"method": "r²SCAN", "program": "our DFT code", "energy_above_hull_meV_per_atom": 0, "magnetic_order_without_4f_moments": "antiferromagnetic"}, "notes_on_the_results": {"notes": ["The free electrons' plasma energy is 3.80 eV (3.4 across c and 4.5 along c). The plasmon is given for light polarised along c, where the crystal conducts best. That polarisation's ε₁ first rises through zero at 1.78 eV, but with an ε₂ of 7.5 that is too damped to count as a plasmon. The lowest zero that is sharp, or has little loss, is the plasmon at 16.48 eV.", "Up to 8 eV, the mean ε₂ of the transitions between bands has a local peak of 11 at 5.7 eV. For light polarised along c, the ε₂ of the transitions between bands is already over 1 at 0.3 eV, the lowest energy that is looked at, so no onset is given. A clear window, in which it stays under 1 just above the plasmon, is looked for only where the plasmon lies under 5 eV.", "At 633 nm, by axis, ε is 1.9 + 15i across c and 2.4 + 7.8i along c. Depending on the polarisation, the reflectance runs from 33 to 48%, a contrast of 15 points.", "The absorption of a small sphere of it in water has no strong, clear peak between 0.5 and 5 eV, but rises to 36 μm² per μm³ by 5 eV. The sphere's plasmon needs ε₁ near −3.5 and a small ε₂.", "From 0.57 eV to 1.14 eV, ε₁ is negative for one polarisation and positive for another, and that is the widest of several such stretches. But to count as hyperbolic it has to be larger in size than ε₂ in both, and no such range is 0.05 eV wide. Within that stretch it comes nearest at 0.88 eV, where ε is −5.4 + 29i across c and −35 + 17i along c.", "The order of its spins splits polarisations that the structure makes alike, so its contrast between polarisations and any hyperbolic range may owe something to that order, and aren't given as values.", "The remaining notes are on the crystal's structure and ground state.", "In its magnetic order, a distortion strains the crystal by up to 1.1%, which is averaged out in the structure that is given."]}, "run_times": {"this_property": ["Our DFT code, r²SCAN single point with independent-particle optics (10 atoms, 560 k-points, 78 empty bands, spin-polarised): 16 min on 16 vCPUs (AMD EPYC)."]}}